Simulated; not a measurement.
{"series": "Ions by the loss of Cl from SiMeₙCl2, in the gas", "what_changes": "the number of Me ligands, n", "about": "These values are gathered from the members' own records, and the series may have further members that aren't given here. A pair of members is compared in the methods that have both. The methods disagree on it if two put it in opposite orders, each by more than any stated margin, and it's otherwise too close to tell if one is within that margin. Signs are counted likewise. A percentage is null where the mean size is within the margin. Agreement between methods doesn't show that they're right.", "quantities": [{"quantity": "the threshold at 0 K of dissociative attachment, with the electron on what is lost, in eV", "methods_and_checks": ["A threshold is the least energy that an electron has to bring for the parts at rest, with no barrier or resonance calculated, and a negative one means that the step gives out energy. Single points in PySCF, in a triple-zeta basis with diffuse functions (quadruple zeta for CCSD(T)), on ωB97X-D3(BJ) structures, with a shared spin–orbit shift and, unless the value is vertical, zero-point energy. A member may never have been made. Each ion has the lowest form that any start reached. Other isomers weren't searched for, and may lie lower. Thresholds of attachment aren't checked against measurements."], "members": [{"member": "e⁻ + SiCl2 → SiCl + Cl⁻", "ωB97M-V": 0.96, "PBE0-D3(BJ)": 0.88, "r²SCAN-D4": 0.86, "B2GP-PLYP-D3(BJ)": 0.87, "CCSD(T)": 0.89}, {"member": "e⁻ + SiMeCl2 → SiMeCl + Cl⁻", "ωB97M-V": -0.34, "PBE0-D3(BJ)": 0.01, "r²SCAN-D4": 0.11, "B2GP-PLYP-D3(BJ)": -0.14, "CCSD(T)": -0.23}, {"member": "e⁻ + SiMe2Cl2 → SiMe2Cl + Cl⁻", "ωB97M-V": 1.44, "PBE0-D3(BJ)": 1.31, "r²SCAN-D4": 1.25, "B2GP-PLYP-D3(BJ)": 1.36, "CCSD(T)": 1.41}], "agreement": {"margin": 0.05, "all methods": {"on_each_member's_sign": {"agree": 2, "disagree": 1}, "on_each_pair's_order": {"agree": 3, "disagree": 0}}, "PBE0-D3(BJ) against ωB97M-V": {"on_each_member's_sign": {"agree": 2, "disagree": 0, "too_close_to_tell": 1}, "on_each_pair's_order": {"agree": 3, "disagree": 0}, "mean_difference": 0.0467, "mean_absolute_difference_as_percent_of_the_mean_size": 20.4, "mean_absolute_difference_in_changes_between_members_as_percent_of_their_mean_size": 27.0}, "r²SCAN-D4 against ωB97M-V": {"on_each_member's_sign": {"agree": 2, "disagree": 1}, "on_each_pair's_order": {"agree": 3, "disagree": 0}, "mean_difference": 0.0533, "mean_absolute_difference_as_percent_of_the_mean_size": 27.0, "mean_absolute_difference_in_changes_between_members_as_percent_of_their_mean_size": 36.0}, "B2GP-PLYP-D3(BJ) against ωB97M-V": {"on_each_member's_sign": {"agree": 3, "disagree": 0}, "on_each_pair's_order": {"agree": 3, "disagree": 0}, "mean_difference": 0.01, "mean_absolute_difference_as_percent_of_the_mean_size": 13.5, "mean_absolute_difference_in_changes_between_members_as_percent_of_their_mean_size": 16.3}, "CCSD(T) against ωB97M-V": {"on_each_member's_sign": {"agree": 3, "disagree": 0}, "on_each_pair's_order": {"agree": 3, "disagree": 0}, "mean_difference": 0.00333, "mean_absolute_difference_as_percent_of_the_mean_size": 7.7, "mean_absolute_difference_in_changes_between_members_as_percent_of_their_mean_size": 10.1}}}, {"quantity": "the threshold at 0 K of dissociative ionisation, in eV", "methods_and_checks": ["A threshold is the least energy that an electron has to bring for the parts at rest, with no barrier or resonance calculated, and a negative one means that the step gives out energy. Single points in PySCF, in a triple-zeta basis with diffuse functions (quadruple zeta for CCSD(T)), on ωB97X-D3(BJ) structures, with a shared spin–orbit shift and, unless the value is vertical, zero-point energy. A member may never have been made. Each ion has the lowest form that any start reached. Other isomers weren't searched for, and may lie lower. The check that follows covers only the members that are marked as within it. On 16 measured thresholds of dissociative ionisation (of halomethanes, three hydrides and three carbonyls), ωB97M-V is off by a mean of 0.25 eV (2.1%), which passes the limit of 3% that was set beforehand, as do its trends."], "members": [{"member": "e⁻ + SiCl2 → SiCl⁺ + Cl + 2 e⁻", "ωB97M-V": 11.66, "PBE0-D3(BJ)": 11.85, "r²SCAN-D4": 11.92, "B2GP-PLYP-D3(BJ)": 11.66, "CCSD(T)": 11.71}, {"member": "e⁻ + SiMeCl2 → SiMeCl⁺ + Cl + 2 e⁻", "ωB97M-V": 11.81, "PBE0-D3(BJ)": 11.93, "r²SCAN-D4": 11.97, "B2GP-PLYP-D3(BJ)": 11.83, "CCSD(T)": 11.92}, {"member": "e⁻ + SiMe2Cl2 → SiMe2Cl⁺ + Cl + 2 e⁻", "ωB97M-V": 11.59, "PBE0-D3(BJ)": 11.58, "r²SCAN-D4": 11.63, "B2GP-PLYP-D3(BJ)": 11.54, "CCSD(T)": 11.66}], "agreement": {"margin": 0.05, "all methods": {"on_each_member's_sign": {"agree": 3, "disagree": 0}, "on_each_pair's_order": {"agree": 1, "disagree": 0, "too_close_to_tell": 2}}, "PBE0-D3(BJ) against ωB97M-V": {"on_each_member's_sign": {"agree": 3, "disagree": 0}, "on_each_pair's_order": {"agree": 3, "disagree": 0}, "mean_difference": 0.1, "mean_absolute_difference_as_percent_of_the_mean_size": 0.9, "mean_absolute_difference_in_changes_between_members_as_percent_of_their_mean_size": 90.9}, "r²SCAN-D4 against ωB97M-V": {"on_each_member's_sign": {"agree": 3, "disagree": 0}, "on_each_pair's_order": {"agree": 2, "disagree": 0, "too_close_to_tell": 1}, "mean_difference": 0.153, "mean_absolute_difference_as_percent_of_the_mean_size": 1.3, "mean_absolute_difference_in_changes_between_members_as_percent_of_their_mean_size": 100.0}, "B2GP-PLYP-D3(BJ) against ωB97M-V": {"on_each_member's_sign": {"agree": 3, "disagree": 0}, "on_each_pair's_order": {"agree": 3, "disagree": 0}, "mean_difference": -0.01, "mean_absolute_difference_as_percent_of_the_mean_size": 0.2, "mean_absolute_difference_in_changes_between_members_as_percent_of_their_mean_size": 31.8}, "CCSD(T) against ωB97M-V": {"on_each_member's_sign": {"agree": 3, "disagree": 0}, "on_each_pair's_order": {"agree": 2, "disagree": 0, "too_close_to_tell": 1}, "mean_difference": 0.0767, "mean_absolute_difference_as_percent_of_the_mean_size": 0.7, "mean_absolute_difference_in_changes_between_members_as_percent_of_their_mean_size": 27.3}}}, {"quantity": "the threshold at 0 K of dissociative attachment, with the electron on what remains, in eV", "methods_and_checks": ["A threshold is the least energy that an electron has to bring for the parts at rest, with no barrier or resonance calculated, and a negative one means that the step gives out energy. Single points in PySCF, in a triple-zeta basis with diffuse functions (quadruple zeta for CCSD(T)), on ωB97X-D3(BJ) structures, with a shared spin–orbit shift and, unless the value is vertical, zero-point energy. A member may never have been made. Each ion has the lowest form that any start reached. Other isomers weren't searched for, and may lie lower. Thresholds of attachment aren't checked against measurements."], "members": [{"member": "e⁻ + SiCl2 → SiCl⁻ + Cl", "ωB97M-V": 3.43, "PBE0-D3(BJ)": 3.1, "r²SCAN-D4": 3.07, "B2GP-PLYP-D3(BJ)": 3.22, "CCSD(T)": 3.18}, {"member": "e⁻ + SiMeCl2 → SiMeCl⁻ + Cl", "ωB97M-V": 2.53, "PBE0-D3(BJ)": 2.59, "r²SCAN-D4": 2.66, "B2GP-PLYP-D3(BJ)": 2.56, "CCSD(T)": 2.46}, {"member": "e⁻ + SiMe2Cl2 → SiMe2Cl⁻ + Cl", "ωB97M-V": 3.43, "PBE0-D3(BJ)": 3.46, "r²SCAN-D4": 3.52, "B2GP-PLYP-D3(BJ)": 3.44, "CCSD(T)": 3.37}], "agreement": {"margin": 0.05, "all methods": {"on_each_member's_sign": {"agree": 3, "disagree": 0}, "on_each_pair's_order": {"agree": 2, "disagree": 0, "too_close_to_tell": 1}}, "PBE0-D3(BJ) against ωB97M-V": {"on_each_member's_sign": {"agree": 3, "disagree": 0}, "on_each_pair's_order": {"agree": 2, "disagree": 0, "too_close_to_tell": 1}, "mean_difference": -0.08, "mean_absolute_difference_as_percent_of_the_mean_size": 4.5, "mean_absolute_difference_in_changes_between_members_as_percent_of_their_mean_size": 43.3}, "r²SCAN-D4 against ωB97M-V": {"on_each_member's_sign": {"agree": 3, "disagree": 0}, "on_each_pair's_order": {"agree": 2, "disagree": 0, "too_close_to_tell": 1}, "mean_difference": -0.0467, "mean_absolute_difference_as_percent_of_the_mean_size": 6.2, "mean_absolute_difference_in_changes_between_members_as_percent_of_their_mean_size": 54.4}, "B2GP-PLYP-D3(BJ) against ωB97M-V": {"on_each_member's_sign": {"agree": 3, "disagree": 0}, "on_each_pair's_order": {"agree": 2, "disagree": 0, "too_close_to_tell": 1}, "mean_difference": -0.0567, "mean_absolute_difference_as_percent_of_the_mean_size": 2.7, "mean_absolute_difference_in_changes_between_members_as_percent_of_their_mean_size": 26.7}, "CCSD(T) against ωB97M-V": {"on_each_member's_sign": {"agree": 3, "disagree": 0}, "on_each_pair's_order": {"agree": 2, "disagree": 0, "too_close_to_tell": 1}, "mean_difference": -0.127, "mean_absolute_difference_as_percent_of_the_mean_size": 4.0, "mean_absolute_difference_in_changes_between_members_as_percent_of_their_mean_size": 21.1}}}]}